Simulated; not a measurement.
{"formula": "PbCd(SeO3)2", "space_group": "R-3", "property": "refractive index and optical absorption", "method": {"name": "r²SCAN by independent particles, moved to HSE06's gap, without excitons, local fields, phonons or spin–orbit coupling", "program": "dft", "known_error": "In our tests on 54 crystals with direct gaps over 1.2 eV, it missed the refractive index measured below the gap by 3% on average, while Abbe numbers were about a quarter too high, and absorption near the edge was often only half the measured."}, "notes": ["Local fields, which are strong in a molecule or a molecular ion, would lower the index most along its bonds, and can halve the birefringence. If p, d or f levels of Pb form a band edge, spin–orbit coupling mixes them, which can shrink the spread between polarisations.", "The onsets share the error of HSE06's gap. In our tests on 56 compounds of Tl, Pb or Bi, HSE06 without spin–orbit coupling missed the measured gap by 0.5 eV on average, and was usually too wide.", "The remaining notes are on the crystal's structure and ground state.", "The gap in r²SCAN is typically 20 to 30% too narrow, by our tests.", "With spin–orbit coupling a gap in r²SCAN is usually too narrow, so it needn't be nearer the real one than the gap without."], "caution": "Some of these results are doubtful; see the notes after them.", "values": {"refractive_index_at_long_wavelengths": 2.04, "electronic_permittivity": 4.14, "refractive_index_at_589_nm": 2.09, "refractive_index_at_589_nm_by_polarisation": {"across c": 2.14, "along c": 2.01}, "birefringence_at_long_wavelengths": 0.125, "birefringence_at_589_nm": 0.129, "abbe_number": 25, "onset_of_direct_absorption_at_1_per_μm_eV": 4.37, "onset_above_band_gap_eV": 0.05, "onset_of_direct_absorption_at_10_per_μm_eV": 4.74, "direct_absorption_at_589_nm_per_μm": 0, "efficiency_of_an_ideal_solar_cell_0.5_μm_thick_by_direct_absorption_percent": 0.0}, "structure": {"cell": {"a": 5.537, "c": 17.45}, "sites": [["Pb", "3a", 0, 0, 0], ["Cd", "3b", 0, 0, 0.5], ["Se", "6c", 0, 0, 0.2073], ["O", "18f", 0.0331, 0.4125, 0.9152]], "relaxed_in": "r²SCAN", "starting_structure": "a calculated one from the Alexandria database"}, "ground_state": {"method": "r²SCAN", "program": "dft", "energy_above_hull_meV_per_atom": 61, "magnetic_order": "none"}, "notes_on_the_results": {"notes": ["Every transition is moved up by 0.71 eV, which makes the least direct gap 4.32 eV, as in HSE06. That is also its band gap.", "The transition across r²SCAN's least direct gap, at Γ, is allowed: its Kane energy 2|p|²/m is 1.64 eV, as a mean over polarisations (0.00 across c and 4.9 along c).", "Some polarisation reaches 1 per μm at 4.32 eV, and at 4.51 eV all of them do, a spread of 0.19 eV. By axis, it is first reached at 4.51 eV across c and 4.32 eV along c.", "Up to 11 eV, the mean ε₂, smoothed by 0.1 eV, has peaks of 4.6 at 5.6 eV and 5.3 at 6.5 eV.", "Spin–orbit coupling, which is left out, narrows the least direct gap by 0.46 eV, and may move the onsets by as much."]}, "run_times": {"this_property": ["HSE06 single point with band energies (10 atoms, 50 k-points, bands at 5 k-points): 16 s on 16 vCPUs (Intel Xeon).", "r²SCAN single point with independent-particle optics (10 atoms, 100 k-points, 84 bands, k·p interpolation between the k-points): 23 s on 4 vCPUs (Intel Xeon).", "r²SCAN single point with independent-particle optics (10 atoms, 100 k-points, 1 k-point for the optics, 19 empty bands): 10 s on 4 vCPUs (Intel Xeon).", "Together these used 6.5 vCPU-minutes."]}}